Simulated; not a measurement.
{"formula": "SbSe", "space_group": "Imm2", "property": "Seebeck coefficient against doping and temperature", "of": {"carriers": "holes"}, "method": {"name": "Boltzmann equation at a constant relaxation time, on HSE06's bands with spin–orbit coupling, as our own script fitted them to its levels and r²SCAN's", "program": "The DFT code and BoltzTraP2 26.3.1", "known_error": "In our tests on five undoped semimetals at 300 K, it had the wrong sign in two, and missed the measured coefficients by 8 to 79 μV/K, while it gave another, Fe₂VAl, a false gap of about 1 eV. In later tests with the DFT code on ScAs and WSi₂, whose bands overlap by over 1 eV, it had the right signs, and missed their small coefficients by up to 7 μV/K. In our tests on 16 doped crystals with gaps under 1 eV in r²SCAN, it missed 66 measured coefficients by 20 μV/K in the median, and nine in ten by under 70."}, "notes": ["BoltzTraP2 interpolated the bands from 769 k-points that symmetry leaves distinct, and misses further points near the edges by about 2 meV.", "Each mass is that of one parabolic band with as many holes and the same conductivity or Seebeck coefficient. Those are of the holes alone, and count the undoped crystal's own among them.", "The values without an axis are for grains of all orientations side by side.", "While one sign of carrier conducts, the coefficient depends on how the relaxation time changes with energy, and not on its length. The second set of values has scattering in proportion to the density of states, which in doped crystals missed measurements by more, nearly always falling short, and sometimes had the wrong sign.", "Doping only moves the Fermi level in the static crystal's bands, which is crude at 10²¹ per cm³. Phonon drag and polarons are left out, and whether the crystal can be so doped or so heated isn't calculated."], "caution": "Some of these results are doubtful; see the notes after them.", "structure": {"cell": {"a": 3.934, "b": 14.348, "c": 4.164}, "sites": [["Sb", "4d", 0, 0.103, 0], ["Se", "4d", 0, 0.3623, 0.0863]], "relaxed_in": "r²SCAN+rVV10", "starting_structure": "a calculated one from the Alexandria database"}, "values": {"net_doping_per_cm3": [1e+18, 1e+19, 1e+20, 1e+21], "seebeck_coefficient_microvolt_per_K": {"300 K": [99, 187, 73, 36], "600 K": [28, 74, 126, 64], "900 K": [-4, 17, 128, 87]}, "seebeck_coefficient_with_scattering_by_density_of_states_microvolt_per_K": {"300 K": [10, 105, 56, -1], "600 K": [34, 59, 79, -5], "900 K": [28, 37, 71, 1]}, "seebeck_coefficient_by_axis_microvolt_per_K": {"a": {"300 K": [114, 218, 85, 36], "600 K": [9, 66, 138, 64], "900 K": [-32, -8, 130, 87]}, "b": {"300 K": [-51, 82, 93, 43], "600 K": [0, 43, 190, 82], "900 K": [99, 118, 217, 113]}, "c": {"300 K": [108, 175, 59, 32], "600 K": [51, 86, 104, 57], "900 K": [22, 38, 112, 77]}}, "conductivity_over_relaxation_time_1e18_per_ohm_m_s": {"300 K": [1.3, 2.2, 17, 100], "600 K": [5.1, 5.5, 16, 98], "900 K": [11, 12, 17, 93]}, "conductivity_over_relaxation_time_by_axis_1e18_per_ohm_m_s": {"a": {"300 K": [1.4, 2.4, 25, 170], "600 K": [7.3, 7.8, 24, 170], "900 K": [19, 19, 27, 160]}, "b": {"300 K": [0.28, 0.31, 1.4, 36], "600 K": [0.83, 0.83, 2.1, 34], "900 K": [1.7, 1.8, 3.1, 33]}, "c": {"300 K": [2.2, 3.8, 24, 94], "600 K": [7.2, 7.9, 22, 92], "900 K": [14, 14, 21, 88]}}, "undoped_seebeck_coefficient_microvolt_per_K": {"300 K": 77, "600 K": 22, "900 K": -6}, "undoped_seebeck_coefficient_with_scattering_by_density_of_states_microvolt_per_K": {"300 K": -4, "600 K": 31, "900 K": 27}, "undoped_seebeck_coefficient_by_axis_microvolt_per_K": {"a": {"300 K": 88, "600 K": 2, "900 K": -34}, "b": {"300 K": -67, "600 K": -5, "900 K": 97}, "c": {"300 K": 89, "600 K": 47, "900 K": 20}}, "undoped_conductivity_over_relaxation_time_1e18_per_ohm_m_s": {"300 K": 1.2, "600 K": 5.1, "900 K": 11}, "undoped_conductivity_over_relaxation_time_by_axis_1e18_per_ohm_m_s": {"a": {"300 K": 1.3, "600 K": 7.3, "900 K": 19}, "b": {"300 K": 0.29, "600 K": 0.83, "900 K": 1.7}, "c": {"300 K": 2.1, "600 K": 7.2, "900 K": 14}}, "undoped_carriers_of_each_sign_per_cm3": {"300 K": 4.2e+18, "600 K": 1.8e+19, "900 K": 4.1e+19}, "fermi_level_below_the_valence_band_top_eV": {"300 K": [-0.02, 0.0, 0.11, 0.42], "600 K": [-0.03, -0.02, 0.1, 0.41], "900 K": [-0.03, -0.02, 0.07, 0.39]}, "conductivity_mass_in_electron_masses": {"300 K": [0.17, 0.17, 0.17, 0.28], "600 K": [0.17, 0.17, 0.18, 0.29], "900 K": [0.19, 0.19, 0.2, 0.3]}, "seebeck_mass_in_electron_masses": {"300 K": [0.69, 0.68, 0.54, 1.2], "600 K": [0.6, 0.6, 0.57, 1.1], "900 K": [0.63, 0.63, 0.64, 1.0]}, "highest_power_factor_over_relaxation_time_1e10_W_per_m_K2_s": {"300 K": 13, "600 K": 40, "900 K": 70}, "doping_at_that_power_factor_per_cm3": {"300 K": 4e+19, "600 K": 9e+20, "900 K": 9e+20}, "seebeck_coefficient_at_that_power_factor_microvolt_per_K": {"300 K": 139, "600 K": 66, "900 K": 91}, "with_a_coefficient_of_at_least_100_microvolt_per_K": {"highest_power_factor_over_relaxation_time_1e10_W_per_m_K2_s": {"600 K": 26, "900 K": 68}, "doping_at_that_power_factor_per_cm3": {"600 K": 1e+20, "900 K": 7e+20}, "seebeck_coefficient_at_that_power_factor_microvolt_per_K": {"600 K": 110, "900 K": 100}}, "gap_of_these_bands_eV": 0.02}, "ground_state": {"method": "r²SCAN+rVV10", "program": "dft", "energy_above_hull_meV_per_atom": 93, "magnetic_order": "none"}, "notes_on_the_results": {"notes": ["The bands are r²SCAN's, corrected by a fit to HSE06's own levels at 72 k-points. Near the edges the fit misses a point that is left out of it by about 15 meV, on average.", "The bands have a gap of 0.02 eV, against an overlap of 0.07 eV in r²SCAN with spin–orbit coupling. A narrow gap or an overlap can change much with the method, and these results with it.", "Within 0.3 eV of their top, the valence bands have maxima at the zone-boundary point k = (0, 0.5, 0.5) (2 valleys), at Γ (one valley, 0.14 eV lower) and at a point near k = (0.02, 0.01, 0.53) (4 valleys, in one spin–orbit branch, 0.23 eV lower). Here k is in the reciprocal axes of the conventional cell. Valleys with a barrier of under 15 meV between them count as one. Where the coupling parts the spins, a valley that is named for a point may lie beside it.", "If the real crystal has a gap, even HSE06 may leave it too narrow or closed, since the structure was relaxed without one, which can move the bonds that set it.", "The undoped crystal's own electrons and holes change the coefficient by 10 μV/K or more up to 10¹⁹ per cm³ at 300 K, up to 10¹⁹ at 600 K and up to 10²⁰ at 900 K, and the second set's often at heavier doping and lower temperature too. Those values, of which some even have their sign reversed, hang on the gap, and on giving electrons and holes the same relaxation time.", "The undoped values hang on the gap, and the coefficient above all on the assumption that electrons and holes have the same relaxation time. At 300 and 900 K the two sets disagree even in its sign, so the bands alone don't settle it.", "The highest power factor is sought among the dopings of 10¹⁷ to 10²¹ per cm³ that give the coefficient the carriers' own sign, and leave the Fermi level within 0.5 eV of the gap. At 600 and 900 K its coefficient is under 100 μV/K in size, so the carriers' own conduction of heat would leave a poor thermoelectric.", "The remaining notes are on the crystal's structure and ground state.", "Another structure of this formula, one built by analogy with a form of BiSe, in space group P-3m1, whose strongest bonds, judged by their lengths, form layers, lies 71 meV per atom below the crystal.", "The ground state's bands, in r²SCAN+rVV10, touch or overlap only slightly, and that functional can close a real gap."]}, "run_times": {"this_property": ["r²SCAN single point, 2 runs (4 atoms): 9 s (72 k-points) and 67 s (1,944 k-points) on 4 vCPUs (Intel Xeon).", "r²SCAN single point with band energies, 3 runs (4 atoms, 392 k-points): from 15 s (bands at 15 k-points) to 59 s (bands at 327 k-points) on 4 vCPUs (Intel Xeon), summing to 1.7 min.", "r²SCAN single point with band energies (4 atoms, 392 k-points, bands at 1,009 k-points): 29 s on 16 vCPUs (Intel Xeon).", "r²SCAN+SOC single point with band energies, 11 runs (4 atoms, 480 k-points): from 6 s (bands at 17 k-points) to 41 s (bands at 135 k-points) on 16 vCPUs, summing to 3.2 min.", "Gaussian-process model of a hybrid's correction to the bands, 4 runs: 3 to 4 s each on 4 vCPUs (AMD EPYC), summing to 13 s.", "HSE06+SOC single point with band energies, 3 runs (4 atoms, 64 k-points, light settings): from 54 s (bands at 21 k-points) to 1.9 min (bands at 17 k-points) on 16 vCPUs (Intel Xeon), summing to 3.9 min.", "BoltzTraP2, band interpolation and Boltzmann transport (4 atoms, 10 bands, 769 irreducible k-points): 43 s on 4 vCPUs (AMD EPYC).", "BoltzTraP2, band interpolation and search for valleys (4 atoms, 10 bands, 769 irreducible k-points): 39 s on 4 vCPUs (AMD EPYC).", "Together these used 2.3 vCPU-hours."]}}